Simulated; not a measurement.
{"formula": "K4ZnCl6", "space_group": "R-3c", "property": "spin–orbit splittings at the band edges", "method": {"name": "r²SCAN with spin–orbit coupling", "program": "dft", "known_error": "In our tests on 11 semiconductors with no atom heavier than tellurium, r²SCAN's split-off energies were typically 5% under the measured ones (in Carrier and Wei, arXiv:cond-mat/0403409), while its gaps are usually too narrow, and its spin splittings have had only one test against measurement (Sakano et al., arXiv:1205.3005)."}, "notes": ["The bands, and so the gap, were made self-consistent with spin–orbit coupling, with no atom moved.", "The crystal has an inversion, which with time reversal keeps every level twofold, so no band's spins are split.", "Coordinates of k are in the reciprocal axes of the conventional cell.", "The remaining notes are on the crystal's structure and ground state.", "The gap of a halide in r²SCAN+rVV10 is typically 25 to 35% too narrow, by our tests."], "structure": {"cell": {"a": 11.779, "c": 14.671}, "sites": [["K", "6a", 0, 0, 0.25], ["K", "18e", 0.3748, 0, 0.25], ["Zn", "6b", 0, 0, 0], ["Cl", "36f", 0.0293, 0.1861, 0.402]], "relaxed_in": "r²SCAN+rVV10", "starting_structure": "a guess, made by putting other elements into another crystal's structure, and relaxing or resizing it with learned potentials"}, "values": {"r²SCAN_gap_without_the_coupling_eV": 4.96, "r²SCAN_gap_with_the_coupling_eV": 4.95, "valence_top_at": "zone-boundary point k = (0, 0.5, 1)", "conduction_bottom_at": "Γ", "valence_spin_splitting_meV": 0, "valence_spin_splitting_coefficient_α_eV_Å": 0, "conduction_spin_splitting_meV": 0, "conduction_spin_splitting_coefficient_α_eV_Å": 0}, "ground_state": {"method": "r²SCAN+rVV10", "program": "dft", "energy_above_hull_meV_per_atom": 17, "magnetic_order": "none"}, "notes_on_the_results": {"notes": ["Without the coupling, neither edge is a threefold level that lies clear of the other bands, so no split-off energy is given."]}, "run_times": {"this_property": ["r²SCAN single point, 2 runs (22 atoms): 5 s (3×3×3 k-mesh) and 10 s (80 k-points) on 4 vCPUs (AMD EPYC).", "r²SCAN single point with band energies (22 atoms, 3×3×3 k-mesh, bands at 27 k-points): 11 s on 16 vCPUs (Intel Xeon).", "r²SCAN single point with band energies (22 atoms, 3×3×3 k-mesh, bands at 9 k-points): 8 s on 4 vCPUs (AMD EPYC).", "r²SCAN+SOC single point with band energies (22 atoms, 3×3×3 k-mesh, with a search for the band edges over many further k-points): 11 s on 16 vCPUs (AMD EPYC).", "Together these used 7.4 vCPU-minutes."]}}